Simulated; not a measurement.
{"formula": "Ti3TaNi12", "space_group": "P4/mmm", "property": "relaxed structure and formation energy", "method": {"name": "r²SCAN", "program": "dft", "known_error": "On alloys and other crystals with few anions or none in our tests, it missed measured formation enthalpies by 0.05 eV per atom and volumes by 1.5% on average. Its competing phases and elements may have used any of our builds. Put on one zero, their energies agreed within 0.13 meV per atom in nine of ten, but about one magnetic run in fifty ended in another state."}, "notes": ["A learned potential took the relaxation's first steps, and DFT finished it. No distortion of lower symmetry was looked for, except any that an order of spins or orbitals brings, so the crystal may be unstable against one.", "The values with spin–orbit coupling rest on a further run, with no atom moved. All the others leave it out.", "The hull is built from a list of measured and predicted phases of these elements, in the same method. Most of those were relaxed by a learned potential and then loosely by DFT, which in a few left the potential's cell as it was.", "In our tests the cohesive energies of 22 transition metals missed by 0.4 eV per atom on average, and a compound carries its elements' errors in proportion.", "The states at the Fermi level are averaged over about 0.1 eV.", "A label such as Ti1 counts that element's sites, in the structure's order.", "The formation energy is relative to ω-Ti (lower in r²SCAN than its usual form), bcc Ta and ferromagnetic fcc Ni.", "Our list of phases has no other structure of this formula, so none was compared."], "structure": {"cell": {"a": 3.593, "c": 14.356}, "sites": [["Ti", "1a", 0, 0, 0], ["Ti", "2g", 0, 0, 0.2458], ["Ta", "1b", 0, 0, 0.5], ["Ni", "1c", 0.5, 0.5, 0], ["Ni", "1d", 0.5, 0.5, 0.5], ["Ni", "2h", 0.5, 0.5, 0.2488], ["Ni", "4i", 0, 0.5, 0.1239], ["Ni", "4i", 0, 0.5, 0.3727]], "relaxed_in": "r²SCAN", "before_relaxation": {"source": "a calculated one from the Alexandria database", "space_group": "P4/mmm", "cell": {"a": 3.632, "c": 14.491}, "sites": [["Ti", "1a", 0, 0, 0], ["Ti", "2g", 0, 0, 0.246], ["Ta", "1b", 0, 0, 0.5], ["Ni", "1c", 0.5, 0.5, 0], ["Ni", "1d", 0.5, 0.5, 0.5], ["Ni", "2h", 0.5, 0.5, 0.2487], ["Ni", "4i", 0, 0.5, 0.124], ["Ni", "4i", 0, 0.5, 0.3726]]}}, "values": {"formation_energy_eV_per_atom": -0.378, "energy_above_hull_meV_per_atom": 56, "cohesive_energy_eV_per_atom": 5.24, "band_gap_eV": 0.0, "states_at_fermi_level_per_eV_per_atom": 0.69, "unenhanced_sommerfeld_coefficient_mJ_per_K2_per_mol_of_atoms": 1.62, "density_g_per_cm3": 9.22, "volume_Å3_per_atom": 11.59, "magnetic_order": "none", "formation_energy_with_spin_orbit_eV_per_atom": -0.381, "band_gap_with_spin_orbit_eV": 0.0, "states_at_fermi_level_with_spin_orbit_per_eV_per_atom": 0.65, "dimensions_of_bonding": 3, "is_polar": false, "nearest_neighbours_Å": {"Ti–Ni": 2.51, "Ni–Ni": 2.53, "Ta–Ni": 2.54}, "neighbours": {"Ti1 and Ti2": "12 Ni at 2.51 to 2.56 Å [cuboctahedron]", "Ta": "12 Ni (4 at 2.54 and 8 at 2.56 Å) [cuboctahedron]", "Ni1, Ni3 and Ni4": "8 Ni at 2.53 to 2.54 Å and 4 Ti at 2.51 to 2.54 Å [cuboctahedron]", "Ni2": "4 Ta at 2.54 Å and 8 Ni at 2.56 Å [cuboctahedron]", "Ni5": "8 Ni (2 at 2.53, 4 at 2.54 and 2 at 2.56 Å), 2 Ti at 2.56 Å and 2 Ta at 2.56 Å [cuboctahedron]"}, "shortest_distances_of_other_pairs_Å": {"Ti–Ti": 3.53, "Ta–Ta": 3.59, "Ti–Ta": 3.65}, "lowest_mixture_of_other_formulas": [{"formula": "TiNi3", "space_group": "P6_3/mmc", "share_of_atoms": 0.75, "formation_energy_eV_per_atom": -0.465, "structure_is_from": "the Materials Project"}, {"formula": "TaNi3", "space_group": "I4/mmm", "share_of_atoms": 0.25, "formation_energy_eV_per_atom": -0.341, "structure_is_from": "the Materials Project"}], "energy_above_that_mixture_meV_per_atom": 56}, "notes_on_the_results": {"notes": ["No lower state came from starting with parallel or opposed spins."]}, "run_times": {"relaxation_and_ground_state": ["The learned potential PET-OMat, first guess at the structure, which DFT may not use (16 atoms): 12 s on 4 vCPUs (AMD EPYC).", "r²SCAN single point, 8 runs (16 atoms): from 16 s (200 k-points, light settings) to 40 s (196 k-points, spin-polarised, light settings) on 4 vCPUs (Intel Xeon), summing to 3.4 min.", "r²SCAN single point, 5 runs: from 23 s (32 atoms, 100 k-points, spin-polarised, light settings) to 47 s (32 atoms, 128 k-points, spin-polarised, light settings) on 16 vCPUs (Intel Xeon), summing to 2.5 min.", "r²SCAN relaxation (16 atoms, 200 k-points, 5 steps): 12 s on 16 vCPUs (Intel Xeon).", "r²SCAN single point with band energies (16 atoms, 256 k-points, bands at 141 k-points): 21 s on 16 vCPUs (Intel Xeon).", "r²SCAN single point with density of states (16 atoms, 98 k-points, 784-point k-mesh for the density of states): 28 s on 16 vCPUs (Intel Xeon).", "r²SCAN+SOC single point with density of states (16 atoms, 98 k-points, 784-point k-mesh for the density of states): 75 s on 16 vCPUs (Intel Xeon).", "Together these used 90 vCPU-minutes."]}}